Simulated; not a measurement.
{"formula": "Bi4Cu3V2O14", "space_group": "P-1", "property": "band gap", "method": {"name": "HSE06, without phonons or spin–orbit coupling, but for the values that name the coupling", "program": "dft", "known_error": "In our tests on nine magnetic oxides of copper, HSE06's gap was always wider than the measured one, by 1.4 eV on average."}, "notes": ["Whether the gap is direct is judged in the zone of the magnetic cell, which is twice as large as the crystal's primitive cell and folds its bands.", "Excitations within a partly filled d shell can absorb light far below this gap.", "That is with the moments along c, and is only an estimate, since a magnet's band edges may be other states in the two methods.", "The remaining notes are on the crystal's structure and ground state.", "r²SCAN can choose the wrong magnetic order, or give one to a crystal that really has none."], "values": {"band_gap_eV": 3.55, "gap_type": "indirect", "least_direct_gap_eV": 3.63, "band_gap_with_spin_orbit_eV": 3.54, "sizes_of_the_largest_moments_within_atomic_spheres_μB": {"Cu": 0.73, "O": 0.13}}, "structure": {"cell": {"a": 5.307, "b": 7.96, "c": 8.068, "alpha": 74.55, "beta": 89.72, "gamma": 70.67}, "sites": [["Bi", "2i", 0.1118, 0.7945, 0.6987], ["Bi", "2i", 0.4333, 0.1543, 0.639], ["Cu", "1a", 0, 0, 0], ["Cu", "2i", 0.3605, 0.2225, 0.0202], ["V", "2i", 0.255, 0.5722, 0.2487], ["O", "2i", 0.0082, 0.3431, 0.9035], ["O", "2i", 0.194, 0.6847, 0.4058], ["O", "2i", 0.2201, 0.0463, 0.1661], ["O", "2i", 0.2474, 0.9989, 0.5045], ["O", "2i", 0.2922, 0.9251, 0.8581], ["O", "2i", 0.3374, 0.3346, 0.3334], ["O", "2i", 0.4715, 0.3904, 0.8456]], "relaxed_in": "r²SCAN", "starting_structure": "a measured one from the Crystallography Open Database"}, "ground_state": {"method": "r²SCAN", "program": "dft", "energy_above_hull_meV_per_atom": 0, "band_gap_eV": 1.38, "band_gap_with_spin_orbit_eV": 1.37, "magnetic_order": "antiferromagnetic"}, "notes_on_the_results": {"notes": ["The gap with spin–orbit coupling is HSE06's, less the 0.01 eV that the coupling takes from the gap in r²SCAN on this structure."]}, "run_times": {"this_property": ["HSE06 single point with band energies (46 atoms, 18 k-points, bands at 2 k-points, spin-polarised): 1.7 min on 32 vCPUs (AMD EPYC)."]}}